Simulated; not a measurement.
{"material": "amorphous SiO₂/largely crystalline HfO₂ with an oxide layer of 50% Mg and 50% U", "family": "dipole layers between amorphous silica and largely crystalline hafnia", "design": {"dopant": "U", "codopant": "Mg", "share": 50}, "added_cations_1e14_per_cm2": {"Mg": 3.63, "U": 3.63}, "method": "Learned potentials made this structure. NEP89 quenched the two films, and PET-MAD relaxed them, and then, with every mass set to 25 u, melted the middle of the stack at 5000 K, held it at 3200 K for 4.5 ps, cooled it to 1400 K in 9 ps and then to 100 K, and relaxed it. r²SCAN at 500 eV (PAW, Γ point, dipole correction) then relaxed it for up to 12 steps, towards 0.12 eV/Å. Atoms tagged 0 stayed where the potentials put them, and those tagged 2 moved as one body. The undoped stacks' and crystalline oxides' values were calculated beforehand in the DFT code, with the same PAW files. A threshold shift is the vacuum step of a blank, which is the same stack with a layer of HfO₂, less this stack's.", "check_against_measurements": "This method missed its check: for six elements, differences between mean shifts were 0.32 V off, where 0.25 was allowed and predicting no change gives 0.44. That supports a large change's direction, and not its size. The other quantities are unchecked. No measured shift was compared for U.", "limits": "There is no silicon channel, gate metal or fixed charge, and the layer was put at the interface by hand. The potentials have no explicit long-range electrostatics. PET-MAD's energies favour large dipoles more than r²SCAN's do, so it probably exaggerates differences between layers. The slab's free faces can set its gap. The melt's height is fixed by an assumed volume for each oxide, which the added thickness mostly repeats.", "note": "This is one small glass. Its step scatters from glass to glass by 0.6 to 1.2 V, depending on the layer, so only the mean of many is a prediction. A state's shares are as the DFT code divides it among the atoms, and another division would give other shares.", "zero_of_the_shifts": "The blank only adds HfO₂ to HfO₂, which should shift nothing, yet its vacuum step lies 0.26 ± 0.05 V from that of the stack with no layer, for an unknown cause. So the zero of these shifts is unsure by about that much, and those from the blank were mostly more negative than the measured ones.", "threshold_shift_of_all_cells_V": {"mean": -0.366, "standard_error": 0.068, "cells": 126, "mean_from_the_stack_with_no_layer": -0.092}, "r2SCAN": {"vacuum_step_hafnia_less_silica_eV": -2.346, "slab_gap_eV": 0.645, "highest_filled_state_shares": {"Si": 0.04, "O": 0.94, "Hf": 0.0, "U": 0.0, "Mg": 0.02}, "lowest_empty_state_shares": {"Si": 0.0, "O": 0.12, "Hf": 0.0, "U": 0.87, "Mg": 0.0}, "threshold_shift_V": 1.725, "largest_force_left_eV_per_angstrom": 0.104, "dopants": {"Mg": {"effective_coordination_number": 4.26, "oxygen_bond_angstrom": 2.01, "share_of_its_oxygens_on_Si": 0.47, "share_of_its_oxygens_on_Hf": 0.47}, "U": {"effective_coordination_number": 5.5, "oxygen_bond_angstrom": 2.084, "share_of_its_oxygens_on_Si": 0.22, "share_of_its_oxygens_on_Hf": 0.61}}, "Si_O_Si_bridges": 41, "oxygens_on_one_Si": 14, "O_O_bonds": 0}, "structure_from_the_learned_potentials": {"cell_angstrom": [10.5, 10.5, 30.0], "elements": "Si O O Si Si O O O O Si O O O Si O Si O Si O O O O Si O Si Si Si Si O O Si O O O Si Si Si Si O O O O Si O O O Si O O O O O O O O Si O O O O O O O O O Si O Si O Si O Si O O O Hf O O Hf O Hf Hf Hf O O Hf Hf O Hf O O O Hf O Hf O O O O O Hf Hf O O Hf O Hf O O O O O O Hf Hf O O Hf O O O O O Hf O Hf O O O Hf O Hf O O O Hf Hf O O Hf O O O O U O O U O O O O O O O Mg O U O O Mg O U Mg O O O Mg", "tags": "011110101110101011011100011100110011010010000101001111111101111000100001212211212121211222211211112122212211112111122122121122222212211212112121111111111111111111111111", "positions_angstrom": [[6.169, 8.598, 8.82], [9.525, 2.763, 12.556], [9.788, 3.2, 9.825], [9.549, 1.095, 12.113], [5.882, 5.078, 15.48], [3.147, 6.063, 7.06], [3.652, 7.093, 13.823], [7.966, 6.501, 6.317], [5.572, 7.982, 10.206], [5.856, 9.751, 13.708], [5.318, 4.26, 16.842], [3.481, 0.656, 8.48], [5.018, 4.699, 14.143], [1.668, 5.991, 7.751], [6.157, 8.538, 12.676], [1.436, 3.488, 6.451], [4.405, 9.595, 14.452], [2.865, 3.255, 11.4], [7.749, 8.847, 9.011], [8.899, 6.651, 17.462], [3.588, 2.014, 12.174], [8.907, 9.144, 16.959], [9.06, 3.06, 6.797], [9.16, 4.525, 7.442], [2.323, 1.757, 8.668], [0.561, 2.602, 13.224], [5.172, 4.664, 12.515], [0.96, 7.134, 10.515], [2.502, 4.258, 5.438], [5.231, 5.897, 5.66], [8.841, 7.868, 9.759], [7.982, 7.34, 11.059], [0.892, 1.212, 9.19], [1.892, 6.64, 9.23], [6.412, 7.452, 11.507], [9.93, 7.874, 17.329], [6.396, 6.218, 6.804], [2.254, 7.396, 13.159], [6.425, 4.864, 7.742], [9.197, 1.808, 7.83], [9.482, 8.351, 14.334], [5.918, 7.503, 7.66], [6.14, 3.351, 7.165], [2.119, 2.193, 7.116], [5.834, 2.175, 8.234], [2.782, 2.882, 9.813], [3.899, 4.96, 6.088], [5.988, 5.953, 11.987], [10.445, 3.09, 5.857], [4.702, 3.563, 6.416], [0.996, 6.501, 13.798], [3.736, 4.592, 11.719], [0.133, 5.966, 11.136], [0.435, 5.968, 18.768], [5.894, 3.229, 12.118], [5.192, 1.756, 11.953], [5.306, 1.121, 10.476], [9.252, 0.784, 10.555], [7.493, 2.953, 6.282], [0.588, 7.618, 16.243], [10.353, 8.352, 10.184], [2.098, 7.677, 11.586], [1.431, 3.502, 12.166], [9.209, 6.753, 8.648], [0.376, 6.528, 6.83], [5.028, 0.92, 8.899], [8.642, 0.28, 13.107], [9.854, 1.72, 9.313], [5.696, 10.062, 8.399], [9.309, 6.097, 7.2], [1.32, 4.409, 7.811], [0.414, 7.767, 14.641], [7.322, 10.066, 22.744], [6.928, 9.665, 14.904], [2.068, 2.33, 24.509], [5.572, 3.702, 23.034], [3.729, 8.78, 19.093], [7.237, 5.709, 18.979], [3.824, 6.285, 24.137], [1.994, 8.558, 20.976], [2.072, 3.7, 23.036], [7.302, 2.898, 16.708], [9.071, 8.952, 23.037], [5.508, 0.867, 20.676], [5.574, 5.14, 24.56], [5.537, 9.812, 19.095], [0.384, 7.384, 20.453], [7.32, 7.54, 22.553], [0.324, 6.287, 24.137], [0.319, 7.539, 22.552], [9.072, 7.581, 24.51], [5.585, 8.664, 20.884], [8.833, 10.139, 14.995], [5.574, 10.39, 24.56], [5.559, 4.674, 19.306], [4.162, 0.817, 18.528], [5.974, 6.662, 15.788], [9.063, 0.884, 20.711], [2.069, 7.58, 24.512], [0.316, 0.382, 15.542], [2.071, 8.951, 23.038], [7.324, 6.286, 24.136], [3.816, 7.539, 22.553], [2.111, 3.345, 20.888], [0.322, 1.037, 24.134], [0.322, 10.064, 22.746], [0.305, 2.018, 20.406], [7.015, 3.191, 18.729], [8.983, 3.471, 20.674], [0.641, 1.028, 12.726], [0.318, 2.288, 22.55], [1.921, 1.452, 17.393], [3.91, 3.291, 18.936], [7.271, 1.989, 20.41], [7.312, 7.182, 20.503], [9.072, 10.39, 24.56], [3.815, 2.288, 22.551], [9.143, 4.889, 18.962], [0.324, 4.816, 22.747], [2.072, 10.389, 24.561], [3.9, 5.878, 18.949], [5.569, 2.332, 24.506], [5.544, 6.15, 20.754], [3.779, 7.394, 20.477], [2.075, 5.138, 24.562], [3.822, 1.038, 24.135], [9.069, 2.332, 24.506], [3.822, 4.815, 22.747], [5.57, 7.581, 24.508], [9.072, 3.702, 23.034], [9.134, 8.724, 20.893], [7.323, 1.038, 24.133], [3.821, 10.064, 22.747], [7.332, 8.508, 18.998], [5.622, 3.434, 20.908], [5.571, 8.952, 23.036], [3.74, 1.874, 20.427], [7.317, 2.291, 22.55], [10.156, 0.979, 18.463], [8.916, 9.95, 19.215], [9.073, 5.14, 24.56], [9.15, 6.202, 20.583], [7.323, 4.817, 22.744], [2.766, 9.526, 16.538], [2.142, 4.757, 18.941], [7.269, 0.561, 18.86], [0.625, 2.962, 14.772], [3.865, 2.316, 16.818], [0.448, 3.441, 18.952], [5.797, 0.699, 12.987], [5.512, 8.904, 17.197], [2.065, 6.059, 20.611], [7.309, 4.323, 15.346], [0.087, 8.557, 18.708], [5.691, 1.672, 16.403], [2.214, 10.489, 14.859], [1.657, 8.756, 14.047], [0.1, 2.074, 16.708], [3.228, 1.726, 15.124], [8.582, 1.489, 16.024], [9.977, 4.286, 11.254], [3.206, 6.666, 16.693], [4.037, 8.069, 15.879], [2.429, 10.173, 18.447], [9.21, 3.646, 17.231], [1.98, 0.861, 20.157], [2.263, 3.939, 17.107], [7.179, 7.773, 17.027]]}, "structure_after_r2SCAN": {"cell_angstrom": [10.5, 10.5, 30.0], "elements": "Si O O Si Si O O O O Si O O O Si O Si O Si O O O O Si O Si Si Si Si O O Si O O O Si Si Si Si O O O O Si O O O Si O O O O O O O O Si O O O O O O O O O Si O Si O Si O Si O O O Hf O O Hf O Hf Hf Hf O O Hf Hf O Hf O O O Hf O Hf O O O O O Hf Hf O O Hf O Hf O O O O O O Hf Hf O O Hf O O O O O Hf O Hf O O O Hf O Hf O O O Hf Hf O O Hf O O O O U O O U O O O O O O O Mg O U O O Mg O U Mg O O O Mg", "tags": "011110101110101011011100011100110011010010000101001111111101111000100001212211212121211222211211112122212211112111122122121122222212211212112121111111111111111111111111", "positions_angstrom": [[6.169, 8.598, 8.82], [9.479, 2.599, 12.551], [9.745, 3.174, 9.872], [9.539, 0.95, 12.053], [5.767, 4.779, 15.424], [3.147, 6.063, 7.06], [3.619, 6.918, 13.735], [7.966, 6.501, 6.317], [5.544, 7.94, 10.169], [5.724, 9.688, 13.627], [5.174, 3.922, 16.754], [3.481, 0.656, 8.48], [4.91, 4.546, 14.069], [1.668, 5.991, 7.751], [6.068, 8.491, 12.604], [1.436, 3.488, 6.451], [4.248, 9.487, 14.303], [2.821, 3.218, 11.394], [7.749, 8.847, 9.011], [8.8, 6.29, 17.39], [3.564, 1.991, 12.174], [8.799, 8.78, 16.834], [9.06, 3.06, 6.797], [9.16, 4.525, 7.442], [2.323, 1.757, 8.668], [0.522, 2.453, 13.183], [5.118, 4.615, 12.45], [0.92, 7.095, 10.479], [2.502, 4.258, 5.438], [5.231, 5.897, 5.66], [8.823, 7.854, 9.757], [7.948, 7.308, 11.046], [0.892, 1.212, 9.19], [1.892, 6.64, 9.23], [6.372, 7.398, 11.457], [9.826, 7.513, 17.207], [6.396, 6.218, 6.804], [2.199, 7.171, 13.083], [6.425, 4.864, 7.742], [9.197, 1.808, 7.83], [9.385, 8.007, 14.24], [5.918, 7.503, 7.66], [6.14, 3.351, 7.165], [2.119, 2.193, 7.116], [5.834, 2.175, 8.234], [2.767, 2.876, 9.812], [3.899, 4.96, 6.088], [5.952, 5.904, 11.967], [10.445, 3.09, 5.857], [4.702, 3.563, 6.416], [0.986, 6.196, 13.697], [3.673, 4.568, 11.686], [0.091, 5.916, 11.083], [0.318, 5.604, 18.665], [5.866, 3.198, 12.05], [5.162, 1.726, 11.934], [5.297, 1.075, 10.48], [9.242, 0.709, 10.496], [7.493, 2.953, 6.282], [0.48, 7.232, 16.135], [10.327, 8.335, 10.21], [2.07, 7.585, 11.555], [1.391, 3.414, 12.192], [9.209, 6.753, 8.648], [0.376, 6.528, 6.83], [5.028, 0.92, 8.899], [8.663, 0.058, 13.025], [9.854, 1.72, 9.313], [5.696, 10.062, 8.399], [9.309, 6.097, 7.2], [1.32, 4.409, 7.811], [0.329, 7.424, 14.537], [7.163, 9.624, 22.614], [6.793, 9.505, 14.825], [1.91, 1.889, 24.379], [5.414, 3.26, 22.904], [3.621, 8.402, 18.962], [7.102, 5.299, 18.854], [3.665, 5.844, 24.007], [1.852, 8.137, 20.826], [1.913, 3.259, 22.906], [7.15, 2.525, 16.572], [8.912, 8.51, 22.907], [5.36, 0.441, 20.56], [5.416, 4.698, 24.43], [5.422, 9.422, 19.007], [0.23, 6.993, 20.333], [7.162, 7.098, 22.422], [0.165, 5.845, 24.007], [0.16, 7.097, 22.422], [8.913, 7.14, 24.38], [5.445, 8.231, 20.76], [8.721, 9.8, 14.848], [5.415, 9.948, 24.43], [5.41, 4.284, 19.166], [4.046, 0.465, 18.394], [5.911, 6.344, 15.789], [8.919, 0.459, 20.606], [1.91, 7.138, 24.382], [0.225, 0.102, 15.427], [1.912, 8.509, 22.908], [7.165, 5.845, 24.006], [3.658, 7.097, 22.423], [1.961, 2.947, 20.743], [0.163, 0.596, 24.004], [0.163, 9.623, 22.616], [0.137, 1.597, 20.272], [6.817, 2.767, 18.58], [8.818, 3.04, 20.523], [0.635, 0.892, 12.66], [0.159, 1.847, 22.42], [1.786, 1.113, 17.329], [3.75, 2.898, 18.826], [7.124, 1.592, 20.278], [7.165, 6.762, 20.383], [8.913, 9.948, 24.43], [3.657, 1.847, 22.421], [9.019, 4.529, 18.837], [0.165, 4.374, 22.617], [1.914, 9.947, 24.431], [3.731, 5.498, 18.807], [5.41, 1.89, 24.376], [5.393, 5.733, 20.615], [3.645, 6.994, 20.335], [1.916, 4.697, 24.432], [3.664, 0.596, 24.005], [8.91, 1.89, 24.376], [3.664, 4.373, 22.617], [5.411, 7.14, 24.378], [8.914, 3.261, 22.904], [8.998, 8.3, 20.759], [7.164, 0.596, 24.003], [3.662, 9.623, 22.617], [7.198, 8.116, 18.897], [5.455, 3.011, 20.765], [5.413, 8.511, 22.906], [3.608, 1.461, 20.322], [7.159, 1.849, 22.42], [10.016, 0.613, 18.362], [8.782, 9.561, 19.097], [8.914, 4.698, 24.43], [9.01, 5.783, 20.469], [7.164, 4.376, 22.614], [2.67, 9.25, 16.409], [1.989, 4.35, 18.879], [7.14, 0.17, 18.742], [0.512, 2.737, 14.753], [3.719, 1.941, 16.753], [0.279, 3.075, 18.841], [5.754, 0.678, 12.996], [5.469, 8.643, 17.076], [1.924, 5.637, 20.519], [7.168, 3.974, 15.25], [-0.03, 8.191, 18.588], [5.515, 1.343, 16.18], [2.165, 10.201, 14.69], [1.529, 8.47, 13.988], [-0.037, 1.739, 16.594], [3.054, 1.488, 15.044], [8.471, 1.12, 15.941], [9.899, 4.255, 11.303], [3.125, 6.488, 16.52], [4.033, 7.851, 15.74], [2.289, 9.765, 18.32], [9.048, 3.274, 17.113], [1.842, 0.464, 20.039], [2.123, 3.611, 17.027], [7.102, 7.42, 16.962]]}, "run_times": ["melt and quench of 2 cells with the learned potential PET-MAD, 64 runs (168 atoms): 2,465 to 4,937 s each on 4 vCPUs (AMD EPYC, Intel Xeon).", "r²SCAN relaxation, 128 runs (168 atoms): 427 to 2,432 s each on 16 vCPUs (AMD EPYC, Intel Xeon).", "HSE06 single point, 4 runs (168 atoms): 837 to 1,033 s each on 16 vCPUs (AMD EPYC)."]}